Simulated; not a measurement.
{"formula": "Sr2BN2F", "space_group": "Pnma", "property": "infrared spectrum", "method": {"name": "r²SCAN, from the harmonic vibrations at Γ and the Born charges", "program": "dft", "known_error": "In our tests of r²SCAN on 200 measured infrared and Raman lines of 41 crystals, half of the frequencies were within 1.6% and nine in ten within 7%, soft ones worst, but no intensity was compared with a measurement."}, "notes": ["By symmetry, the optical modes are 12Ag + 6B1g + 12B2g + 6B3g, seen in Raman spectra alone; 11B1u + 5B2u + 11B3u, seen in infrared spectra alone; and 6Au, seen in neither.", "The lines are at their harmonic, transverse frequencies. Stability away from Γ wasn't calculated. Intensities are areas, averaged over directions and for a mole of the formula as it's written. A relative one has the largest as 100, and is null where symmetry forbids the line. Brackets give the direction of the field that is absorbed. Only the main shares of the kinetic energy are given. A line with no motion named may still stretch bonds.", "The remaining notes are on the crystal's structure and ground state.", "The gap in r²SCAN is typically 20 to 30% too narrow, by our tests."], "structure": {"cell": {"a": 9.865, "b": 3.908, "c": 10.197}, "sites": [["Sr", "4c", 0.0262, 0.25, 0.1616], ["Sr", "4c", 0.1767, 0.25, 0.5201], ["B", "4c", 0.2289, 0.25, 0.8276], ["N", "4c", 0.1472, 0.25, 0.9337], ["N", "4c", 0.3173, 0.25, 0.7293], ["F", "4c", 0.4538, 0.25, 0.1005]], "relaxed_in": "r²SCAN", "starting_structure": "a measured one from the Crystallography Open Database"}, "values": {"infrared_active_lines": 27, "strongest_line_cm-1": 1728, "its_intensity_km_per_mol": 1215, "total_intensity_km_per_mol": 3747, "highest_polar_longitudinal_frequency_cm-1": 1778, "lines": [{"frequency_cm-1": 33, "symmetry": "Au", "relative_intensity": null, "raman_active": false, "kinetic_energy": "Sr 75%, N 21%"}, {"frequency_cm-1": 57, "symmetry": "B2g", "relative_intensity": null, "raman_active": true, "kinetic_energy": "Sr 83%"}, {"frequency_cm-1": 78, "symmetry": "B1g", "relative_intensity": null, "raman_active": true, "kinetic_energy": "Sr 86%"}, {"frequency_cm-1": 80, "symmetry": "B3u (∥ a)", "relative_intensity": 0, "raman_active": false, "kinetic_energy": "Sr 78%"}, {"frequency_cm-1": 84, "symmetry": "B1u (∥ c)", "relative_intensity": 0, "raman_active": false, "kinetic_energy": "Sr 86%"}, {"frequency_cm-1": 86, "symmetry": "Ag", "relative_intensity": null, "raman_active": true, "kinetic_energy": "Sr 86%"}, {"frequency_cm-1": 87, "symmetry": "Au", "relative_intensity": null, "raman_active": false, "kinetic_energy": "Sr 86%"}, {"frequency_cm-1": 93, "symmetry": "B3g", "relative_intensity": null, "raman_active": true, "kinetic_energy": "Sr 88%"}, {"frequency_cm-1": 95, "symmetry": "B3g", "relative_intensity": null, "raman_active": true, "kinetic_energy": "Sr 87%"}, {"frequency_cm-1": 102, "symmetry": "B2u (∥ b)", "relative_intensity": 0, "raman_active": false, "kinetic_energy": "Sr 92%"}, {"frequency_cm-1": 103, "symmetry": "B1g", "relative_intensity": null, "raman_active": true, "kinetic_energy": "Sr 88%"}, {"frequency_cm-1": 115, "symmetry": "Ag", "relative_intensity": null, "raman_active": true, "kinetic_energy": "Sr 87%"}, {"frequency_cm-1": 120, "symmetry": "Ag", "relative_intensity": null, "raman_active": true, "kinetic_energy": "Sr 86%"}, {"frequency_cm-1": 122, "symmetry": "B3u (∥ a)", "relative_intensity": 0, "raman_active": false, "kinetic_energy": "Sr 84%"}, {"frequency_cm-1": 144, "symmetry": "B1u (∥ c)", "relative_intensity": 0, "raman_active": false, "kinetic_energy": "Sr 91%"}, {"frequency_cm-1": 152, "symmetry": "B2g", "relative_intensity": null, "raman_active": true, "kinetic_energy": "Sr 96%"}, {"frequency_cm-1": 153, "symmetry": "B3u (∥ a)", "relative_intensity": 0, "raman_active": false, "kinetic_energy": "Sr 91%"}, {"frequency_cm-1": 155, "symmetry": "B2g", "relative_intensity": null, "raman_active": true, "kinetic_energy": "Sr 90%"}, {"frequency_cm-1": 158, "symmetry": "B1u (∥ c)", "relative_intensity": 0, "raman_active": false, "kinetic_energy": "Sr 85%"}, {"frequency_cm-1": 166, "symmetry": "B2g", "relative_intensity": null, "raman_active": true, "kinetic_energy": "Sr 89%"}, {"frequency_cm-1": 192, "symmetry": "Ag", "relative_intensity": null, "raman_active": true, "kinetic_energy": "Sr 90%"}, {"frequency_cm-1": 200, "symmetry": "Au", "relative_intensity": null, "raman_active": false, "kinetic_energy": "N 75%, Sr 21%", "motion": "turns BN₂ groups"}, {"frequency_cm-1": 203, "symmetry": "B1u (∥ c)", "relative_intensity": 9, "raman_active": false, "kinetic_energy": "N 51%, B 19%, F 18%", "motion": "shifts BN₂ groups"}, {"frequency_cm-1": 207, "symmetry": "B2u (∥ b)", "relative_intensity": 23, "raman_active": false, "kinetic_energy": "N 77%"}, {"frequency_cm-1": 207, "symmetry": "B3g", "relative_intensity": null, "raman_active": true, "kinetic_energy": "N 84%", "motion": "turns BN₂ groups"}, {"frequency_cm-1": 211, "symmetry": "B3u (∥ a)", "relative_intensity": 32, "raman_active": false, "kinetic_energy": "F 39%, N 32%, Sr 20%"}, {"frequency_cm-1": 211, "symmetry": "Ag", "relative_intensity": null, "raman_active": true, "kinetic_energy": "N 49%, Sr 22%, B 15%", "motion": "shifts BN₂ groups"}, {"frequency_cm-1": 212, "symmetry": "B1g", "relative_intensity": null, "raman_active": true, "kinetic_energy": "N 83%", "motion": "turns BN₂ groups"}, {"frequency_cm-1": 215, "symmetry": "B1u (∥ c)", "relative_intensity": 31, "raman_active": false, "kinetic_energy": "F 52%, Sr 24%, N 20%"}, {"frequency_cm-1": 224, "symmetry": "B2g", "relative_intensity": null, "raman_active": true, "kinetic_energy": "N 56%, F 25%"}, {"frequency_cm-1": 228, "symmetry": "B2u (∥ b)", "relative_intensity": 22, "raman_active": false, "kinetic_energy": "F 57%, N 28%"}, {"frequency_cm-1": 229, "symmetry": "B3u (∥ a)", "relative_intensity": 8, "raman_active": false, "kinetic_energy": "F 50%, N 22%, Sr 21%"}, {"frequency_cm-1": 231, "symmetry": "Ag", "relative_intensity": null, "raman_active": true, "kinetic_energy": "F 62%, N 26%"}, {"frequency_cm-1": 234, "symmetry": "Au", "relative_intensity": null, "raman_active": false, "kinetic_energy": "F 81%"}, {"frequency_cm-1": 235, "symmetry": "B1g", "relative_intensity": null, "raman_active": true, "kinetic_energy": "N 65%"}, {"frequency_cm-1": 239, "symmetry": "B3g", "relative_intensity": null, "raman_active": true, "kinetic_energy": "N 73%, B 16%", "motion": "shifts BN₂ groups"}, {"frequency_cm-1": 240, "symmetry": "B3u (∥ a)", "relative_intensity": 5, "raman_active": false, "kinetic_energy": "F 40%, N 38%, Sr 16%"}, {"frequency_cm-1": 241, "symmetry": "B2g", "relative_intensity": null, "raman_active": true, "kinetic_energy": "F 77%"}, {"frequency_cm-1": 241, "symmetry": "Au", "relative_intensity": null, "raman_active": false, "kinetic_energy": "N 72%, B 19%", "motion": "shifts BN₂ groups"}, {"frequency_cm-1": 247, "symmetry": "B1u (∥ c)", "relative_intensity": 7, "raman_active": false, "kinetic_energy": "N 45%, F 37%"}, {"frequency_cm-1": 247, "symmetry": "B2u (∥ b)", "relative_intensity": 2, "raman_active": false, "kinetic_energy": "N 57%, F 30%"}, {"frequency_cm-1": 248, "symmetry": "Ag", "relative_intensity": null, "raman_active": true, "kinetic_energy": "N 45%, F 31%"}, {"frequency_cm-1": 261, "symmetry": "B3g", "relative_intensity": null, "raman_active": true, "kinetic_energy": "F 91%"}, {"frequency_cm-1": 264, "symmetry": "B1g", "relative_intensity": null, "raman_active": true, "kinetic_energy": "F 81%"}, {"frequency_cm-1": 267, "symmetry": "Ag", "relative_intensity": null, "raman_active": true, "kinetic_energy": "F 62%, N 25%"}, {"frequency_cm-1": 273, "symmetry": "B2g", "relative_intensity": null, "raman_active": true, "kinetic_energy": "F 53%, N 42%"}, {"frequency_cm-1": 292, "symmetry": "B1u (∥ c)", "relative_intensity": 3, "raman_active": false, "kinetic_energy": "N 62%, F 20%, B 15%", "motion": "shifts BN₂ groups"}, {"frequency_cm-1": 303, "symmetry": "B2g", "relative_intensity": null, "raman_active": true, "kinetic_energy": "N 38%, F 34%, B 17%"}, {"frequency_cm-1": 322, "symmetry": "Ag", "relative_intensity": null, "raman_active": true, "kinetic_energy": "N 74%, F 23%", "motion": "turns BN₂ groups"}, {"frequency_cm-1": 324, "symmetry": "B3u (∥ a)", "relative_intensity": 0, "raman_active": false, "kinetic_energy": "N 52%, F 27%, B 20%", "motion": "shifts BN₂ groups"}, {"frequency_cm-1": 339, "symmetry": "B2g", "relative_intensity": null, "raman_active": true, "kinetic_energy": "N 63%, B 26%", "motion": "shifts BN₂ groups"}, {"frequency_cm-1": 345, "symmetry": "B3u (∥ a)", "relative_intensity": 0, "raman_active": false, "kinetic_energy": "N 63%, F 20%", "motion": "turns BN₂ groups"}, {"frequency_cm-1": 352, "symmetry": "B1u (∥ c)", "relative_intensity": 0, "raman_active": false, "kinetic_energy": "N 44%, F 42%"}, {"frequency_cm-1": 608, "symmetry": "Au", "relative_intensity": null, "raman_active": false, "kinetic_energy": "B 76%, N 24%", "motion": "bends BN₂ groups"}, {"frequency_cm-1": 608, "symmetry": "B1g", "relative_intensity": null, "raman_active": true, "kinetic_energy": "B 76%, N 23%", "motion": "bends BN₂ groups"}, {"frequency_cm-1": 608, "symmetry": "B2u (∥ b)", "relative_intensity": 3, "raman_active": false, "kinetic_energy": "B 76%, N 24%", "motion": "bends BN₂ groups"}, {"frequency_cm-1": 609, "symmetry": "B3g", "relative_intensity": null, "raman_active": true, "kinetic_energy": "B 76%, N 24%", "motion": "bends BN₂ groups"}, {"frequency_cm-1": 623, "symmetry": "Ag", "relative_intensity": null, "raman_active": true, "kinetic_energy": "B 76%, N 24%", "motion": "bends BN₂ groups"}, {"frequency_cm-1": 625, "symmetry": "B1u (∥ c)", "relative_intensity": 0, "raman_active": false, "kinetic_energy": "B 74%, N 25%", "motion": "bends BN₂ groups"}, {"frequency_cm-1": 625, "symmetry": "B3u (∥ a)", "relative_intensity": 2, "raman_active": false, "kinetic_energy": "B 74%, N 26%", "motion": "bends BN₂ groups"}, {"frequency_cm-1": 630, "symmetry": "B2g", "relative_intensity": null, "raman_active": true, "kinetic_energy": "B 70%, N 29%", "motion": "bends BN₂ groups"}, {"frequency_cm-1": 1070, "symmetry": "B2g", "relative_intensity": null, "raman_active": true, "kinetic_energy": "N 99%", "motion": "stretches B–N symmetrically"}, {"frequency_cm-1": 1070, "symmetry": "B3u (∥ a)", "relative_intensity": 0, "raman_active": false, "kinetic_energy": "N 99%", "motion": "stretches B–N symmetrically"}, {"frequency_cm-1": 1072, "symmetry": "B1u (∥ c)", "relative_intensity": 0, "raman_active": false, "kinetic_energy": "N 99%", "motion": "stretches B–N symmetrically"}, {"frequency_cm-1": 1072, "symmetry": "Ag", "relative_intensity": null, "raman_active": true, "kinetic_energy": "N 100%", "motion": "stretches B–N symmetrically"}, {"frequency_cm-1": 1715, "symmetry": "Ag", "relative_intensity": null, "raman_active": true, "kinetic_energy": "B 72%, N 28%", "motion": "stretches B–N antisymmetrically"}, {"frequency_cm-1": 1728, "symmetry": "B1u (∥ c)", "relative_intensity": 100, "raman_active": false, "kinetic_energy": "B 72%, N 28%", "motion": "stretches B–N antisymmetrically"}, {"frequency_cm-1": 1738, "symmetry": "B3u (∥ a)", "relative_intensity": 60, "raman_active": false, "kinetic_energy": "B 71%, N 28%", "motion": "stretches B–N antisymmetrically"}, {"frequency_cm-1": 1786, "symmetry": "B2g", "relative_intensity": null, "raman_active": true, "kinetic_energy": "B 70%, N 30%", "motion": "stretches B–N antisymmetrically"}]}, "ground_state": {"method": "r²SCAN", "program": "dft", "energy_above_hull_meV_per_atom": 0, "magnetic_order": "none"}, "notes_on_the_results": {"notes": ["The Born charges, as means over directions and each element's atoms, are 2.47 for Sr, 0.77 for B, −2.17 for N and −1.36 for F."]}, "run_times": {"this_property": ["r²SCAN DFPT Γ-point phonons, permittivity and Born charges with their ground state (24 atoms, 24 k-points, further k-points of its own for the field's response): 51 s on 16 vCPUs (AMD EPYC)."]}}